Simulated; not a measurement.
{"formula": "W2MoSe2S4", "space_group": "P-6m2", "property": "point defect", "of": {"defect": "Nb on W's site"}, "method": {"name": "r²SCAN+rVV10 supercell at one k-point, searched from several starting structures in PBEsol, corrected for its size, and set against HSE06's band edges", "program": "VASP 6.6.1, with our DFT code for the band edges and the permittivity, and pydefect 0.10.1 for the correction", "known_error": "Twenty-four acceptors' levels were 0.26 eV from measured ones on average, and mostly too deep; formation energies were 0.5 eV off for Schottky and Frenkel pairs, nearly all in halides, and a like calculation of neutral oxygen vacancies was 0.8 eV off."}, "notes": ["Charges from +1 to −1 were calculated, in a supercell of 81 atoms whose images lie 9.6 Å apart. There, at one mean-value k-point, away from Γ, VASP relaxed ten defect structures with PBEsol, and then, with r²SCAN+rVV10, the best at each charge that the defect held. A relaxation stops, often at its first step in the second functional, once it is predicted to gain under 4 meV more in the first or 8 meV in the second, and that gain is counted. One that runs out of steps may have up to 50 meV left. The size correction (after Kumagai and Oba) uses a static permittivity of 5.1 to 14.0 by axis.", "Where Nb has a partly filled d or f shell, its levels are less sure, since r²SCAN misplaces such a shell.", "Each charge's spin was chosen at a k-point that splits degenerate levels, and in PBEsol unless another came close there, so a higher one may be the true one. Only the nearest neighbours are listed, so longer bonds may be left out.", "The remaining notes are on the crystal's structure and ground state.", "The gap in r²SCAN+rVV10 is typically 20 to 30% too narrow, by our tests."], "caution": "Some of these results are doubtful; see the notes after them.", "values": {"host_band_gap_eV": 1.48, "stable_charges": [0, -1], "transition_levels": [{"charges": "0/-1", "above_valence_band_eV": 0.11, "below_conduction_band_eV": 1.37, "kind": "shallow acceptor"}], "formation_energy_with_fermi_level_at_valence_band_top_eV": {"0": 0.24, "-1": 0.35}, "formation_energy_with_fermi_level_in_mid_gap_eV": -0.39, "growth_for_these_energies": {"favours_the_defect": "most", "chemical_potentials_from_elements_at_0_K_eV": {"Nb": -2.67, "W": -1.67}, "in_equilibrium_with": ["the phases into which the crystal would decompose, in its place", "solid WS₂ from the Materials Project", "solid MoSe₂ from the Materials Project", "solid NbSe₂ from the Materials Project", "solid Mo₃Se₄S₂ from our own calculations"]}}, "structure": {"cell": {"a": 3.21, "c": 19.655}, "sites": [["W", "2g", 0, 0, 0.327], ["Mo", "1c", "1/3", "2/3", 0], ["Se", "2g", 0, 0, 0.086], ["S", "2h", "1/3", "2/3", 0.2481], ["S", "2h", "1/3", "2/3", 0.4058]], "relaxed_in": "r²SCAN+rVV10", "starting_structure": "a calculated one from the Alexandria database"}, "ground_state": {"method": "r²SCAN+rVV10", "program": "our DFT code", "energy_above_hull_meV_per_atom": 20, "magnetic_order": "none"}, "notes_on_the_results": {"notes": ["Aligned by the mean electrostatic potential, HSE06's valence-band top lies 0.23 eV below r²SCAN+rVV10's, and its conduction-band bottom 0.12 eV above r²SCAN+rVV10's, whose gap is 1.13 eV with the supercell's settings. These values leave out spin–orbit coupling, which narrows the ground state's gap by 0.05 eV. Unless it is said below, a deep level stays put while those edges move, so its depth changes by that edge's shift.", "The level (0/−1) is shallow: no deeper state of its hole was found by a search that began in PBEsol, and a hydrogen-like model with a calculated band mass of 0.82 free-electron masses binds it by roughly 0.11 eV.", "At a charge of −1, it has 6 S at 2.46 Å, where W had 6 S at 2.42 Å.", "These energies put the crystal 20 meV per atom above its competing phases of other formulas, which is within the functional's error, so it is taken as level with them, which narrows the chemical potentials' range or fixes them.", "These further numbers aren't settled. A state at a charge of +1 isn't counted, since a carrier is too loosely held for this method to be trusted on its energy. If it is counted, then by r²SCAN+rVV10's own states, at +1, 0 and −1, (+1/0) lies 0.03 eV above the valence-band top. A carrier in a wide orbital is counted from its band edge there, and moves with it from r²SCAN to HSE06. The energy of so spread a hole depends on the cell. At its one k-point, the perfect crystal's highest filled level lies 0.21 eV below the valence-band top.", "With the Fermi level less than 1.13 eV below the conduction-band bottom its energy is below zero, so it would form until it had pushed the Fermi level back."]}, "run_times": {"this_property": ["Our DFT code, r²SCAN single point, 2 runs (9 atoms): 16 s (98 k-points) and 18 s (288 k-points) on 4 vCPUs (AMD EPYC).", "Our DFT code, r²SCAN single point with band energies, 3 runs (9 atoms, 98 k-points): from 13 s (bands at 28 k-points) to 22 s (bands at 67 k-points) on 4 vCPUs (AMD EPYC), summing to 48 s.", "Our DFT code, HSE06 single point with band energies (9 atoms, 162 k-points, bands at 1 k-point): 62 s on 16 vCPUs (Intel Xeon).", "Our DFT code, r²SCAN single point with band energies (9 atoms, 162 k-points, bands at 4 k-points): 8 s on 4 vCPUs (Intel Xeon).", "Our DFT code, r²SCAN DFPT Γ-point phonons, permittivity and Born charges with their ground state (9 atoms, 200 k-points, further k-points of its own for the field's response): 52 s on 16 vCPUs (Intel Xeon).", "pydefect, finite-size charge corrections, 10 runs: 2 to 4 s each on 4 vCPUs, summing to 30 s.", "Its runs, timed or not, include those on the perfect crystal, and any on an element, but not those behind its hull of competing phases."]}}